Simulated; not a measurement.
{"formula": "BaAl4Se7", "space_group": "Pc", "property": "surface energy and band edges", "of": {"face": "(0 1 0)", "termination": "Al (out of BaAlSe), with half a plane of Se at 0.92 Å, BaSe (out of BaAlSe) at 1.79 Å and Al2Se at 3.13 Å beneath it as cut"}, "method": {"name": "r²SCAN+rVV10 on a slab", "program": "dft"}, "notes": ["The cut isn't flat, but goes round some atoms.", "The slab is bare and stoichiometric. A learned potential (PET-OMat) chose its cut and starting positions, from which r²SCAN+rVV10 relaxed it, with its middle held.", "The remaining notes are on the crystal's structure and ground state.", "The gap in r²SCAN+rVV10 is typically 20 to 30% too narrow, by our tests."], "caution": "Some of these results are doubtful; see the notes after them.", "structure": {"cell": {"a": 7.652, "b": 6.523, "c": 14.704, "beta": 121.17}, "sites": [["Ba", "2a", 0, 0.1444, 0], ["Al", "2a", 0.0739, 0.3452, 0.3184], ["Al", "2a", 0.3296, 0.1345, 0.8209], ["Al", "2a", 0.559, 0.338, 0.3051], ["Al", "2a", 0.5652, 0.4882, 0.0445], ["Se", "2a", 0.0025, -0.0003, 0.2673], ["Se", "2a", 0.2393, 0.394, 0.5025], ["Se", "2a", 0.2402, 0.4791, 0.739], ["Se", "2a", 0.4703, 0.0125, 0.2253], ["Se", "2a", 0.5596, 0.1358, 0.0061], ["Se", "2a", 0.7481, 0.4745, 0.7401], ["Se", "2a", 0.7788, 0.3522, 0.4913]], "relaxed_in": "r²SCAN+rVV10", "starting_structure": "a measured one from the Crystallography Open Database", "slab": {"atoms": 48, "thickness_A": 13.0, "surface_cell": {"a": 7.65, "b": 12.58, "gamma": 89.8}}}, "values": {"surface_energy_J_per_m2": null, "ionisation_energy_eV": null, "electron_affinity_eV": null}, "ground_state": {"method": "r²SCAN+rVV10", "program": "dft", "energy_above_hull_meV_per_atom": 14, "magnetic_order": "none"}, "notes_on_the_results": {"notes": ["More than 3.5 Å below the face, neighbouring atoms move 1.3 Å against each other as the slab relaxes, so it may no longer be a piece of this crystal. So its figures are unreliable, and none is given as a value.", "The cut breaks 4.2 Al–Se (2.36 to 2.47 Å) and 4.2 Ba–Se (3.56 to 3.63 Å) bonds per nm², besides 4.2 Ba–Se (3.95 to 4.10 Å) contacts, for the two new faces together."], "on_the_method": {"known_error": "None applies, since it gives no value."}}, "run_times": {"this_property": ["The learned potential PET-OMat, first guess at the structure, which DFT may not use (24 atoms): 13 s on 4 vCPUs (AMD EPYC).", "The learned potential PET-OMat, screening and relaxations of candidate slabs, 7 runs: from 85 s (at most 128 atoms, 1 face) to 4.5 min (at most 128 atoms, 12 faces) on 16 vCPUs, summing to 18 min.", "r²SCAN+rVV10 single point, 35 runs: from 13 s (24 atoms, 24 k-points) to 14 min (144 atoms, 16 k-points, cell with vacuum) on 16 vCPUs (AMD EPYC), summing to 79 min.", "r²SCAN+rVV10 relaxation in a fixed cell, 6 runs (cell with vacuum): from 53 s (48 atoms, 6 k-points, 6 steps) to 4.2 min (72 atoms, 15 k-points, 6 steps) on 16 vCPUs (AMD EPYC), summing to 11 min.", "r²SCAN+rVV10 single point with band energies, 2 runs (72 atoms, bands at 17 k-points, cell with vacuum): 3.2 min (6 k-points) and 6.0 min (32 k-points) on 16 vCPUs (AMD EPYC).", "r²SCAN+rVV10 single point with band energies (24 atoms, 18 k-points, bands at 1 k-point): 26 s on 4 vCPUs (AMD EPYC).", "HSE06 single point with band energies (24 atoms, 18 k-points, bands at 2 k-points): 67 s on 32 vCPUs (AMD EPYC).", "HSE06 single point, 2 runs (48 atoms, cell with vacuum): 69 s (2 k-points) and 6.1 min (6 k-points) on 16 vCPUs (AMD EPYC).", "Together these used 34 vCPU-hours.", "These runs were for 9 cuts of its faces together."]}}